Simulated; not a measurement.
{"step": "O–H → H on another O, sought towards the channel's middle, in a cell of charge +1", "site": "one of the stack's own O atoms", "place": "6.6 Å into the amorphous InGaZnO₄ from interface 2, amorphous InGaZnO₄ over amorphous Al₂O₃", "stack": "amorphous Al₂O₃ on amorphous InGaZnO₄", "series": ["a proton's hop in amorphous InGaZnO₄, towards the channel's middle, in a stack of amorphous Al₂O₃ on amorphous InGaZnO₄, by its depth at interface 2, amorphous InGaZnO₄ over amorphous Al₂O₃"], "model": "The clean cell has 270 atoms and is 11.0 × 11.0 Å in the plane. It repeats 14 Å of amorphous InGaZnO₄ and 11 Å of amorphous Al₂O₃, with no vacuum. The periodic stack has 14 Å of amorphous InGaZnO₄ and 11 Å of amorphous Al₂O₃, with two abrupt interfaces and no hydrogen. Both glasses were melted and quenched together, with walls to keep their cations from mixing, on the learned potential NEP89, and then annealed on the learned potential PET-MAD, while a restraint kept the layers from polarising along the normal. This one was chosen from 8 that r²SCAN relaxed, by their energies, gaps, built-in fields and odd coordinations. r²SCAN aged it by keeping whichever of 630 local disturbances lowered it, and relaxed its atoms and its period at a fixed area. The disorder of so small a cell leaves a built-in field of about 0.4 V/nm in the amorphous InGaZnO₄, in r²SCAN. It is one model of many possible local structures.", "method": "Plane-wave PAW DFT in our DFT code, with waves that fade out about a cutoff of 510 eV and end at 561, the one k-point (¼, ¼, ¼) and 0.01 eV of Gaussian smearing. A model of springs sketched routes for this step, with its possible partners and the sides from which they meet. A learned potential followed those, and proposed 3 routes. The meta-GGA r²SCAN took a single point at each one's top, and relaxed the ends of each, with all atoms free in a fixed lattice. It ran a climbing-image nudged elastic band of five inner images on 2 of them, and the one with about the lowest top is given, with a preference for the named bonds and for low ends. The screened hybrid HSE06 then relaxed that route's ends and band again. The values in the double range-separated hybrid HISS are single points on HSE06's structures. A charge's periodic images are removed by this study's own solution of Komsa and Pasquarello's model for layered dielectrics. A band edge is the bulk's in the same functional, lined up by the potential in its layer. Every functional's start, top and end were solved with a search for lower electronic states. This is one step at one site of one model, and another mechanism can be lower. The energies have no vibrations, tunnelling or temperature.", "known_errors": "Against 10 measured activation energies of H₂'s reaction with dangling bonds and of the H's loss, with zero-point terms, HSE06 was 0.35 eV off on average (16% of their size). That missed our marks, but beat predicting no change between like cases. The others' mean misses were: HISS 0.36 eV (17%), r²SCAN 0.39 eV (18%). At the Si and Ge of a channel, its barriers counted from H₂ in the gas were on average 0.33 eV too low (21%), and its energies to free an H atom 0.48 eV too high (18%). Some of the measured barriers count from H₂ dissolved in the oxide, which could move that first error by 0.1 eV (6%) either way. Those are all in Si, SiGe, SiC or SiO₂, and no other material's, passivant's or step's energy was checked. In 162 cases drawn at random, a wider search from another seed found a top over 0.1 eV lower in r²SCAN for 11, by up to 1.05 eV (65% of its barrier). In 124 cases, VASP's r²SCAN barrier on the same structures differed by 0.01 eV on average (0.9%).", "notes": ["In HSE06 and r²SCAN an atom over 5 Å away moves by over 0.4 Å between the ends, so the energies may include a change in the stack itself.", "In r²SCAN another route's end, with the products placed otherwise, lies 0.09 eV under this one's, so the barrier from there is that much higher.", "The two paths differ in whether In29–O263 changes, so some of the functionals' spread may come from that."], "conventions": "The reaction energy is the end's less the start's. Each is this route's own local minimum, with the reactants or the products side by side, and their lowest form can lie well under it. Atoms keep their numbers in the clean stack, but for added ones and the site's own H, which follow those, and z runs across the layers. Each near atom is given in one periodic image, so a bond may cross the cell's edge. An IAO charge is an atom's charge in our DFT code's intrinsic atomic orbitals. This thin cell's gap is wider than the bulk's, so it can hold a carrier on atoms that it would leave in a thick layer.", "bonds_in_HSE06": {"broken": ["Ga1–O265", "In22–O64", "In23–O232", "In29–O245", "In29–O263", "In33–O242", "In39–O72", "Zn53–O74", "Zn60–O68", "Zn60–O81", "Zn60–O218", "O82–Al176", "O95–H271"], "formed": ["Ga3–O74", "In21–O72", "In29–O203", "In30–O242", "In39–O117", "Zn53–O129", "Zn60–O95", "Zn60–O263", "O82–Al149", "O245–H271"]}, "barrier_eV": {"HSE06": 1.37, "HISS": 1.59, "r²SCAN": 1.24}, "reverse_barrier_eV": {"HSE06": 0.7, "HISS": 0.77, "r²SCAN": 0.59}, "reaction_energy_eV": {"HSE06": 0.67, "HISS": 0.81, "r²SCAN": 0.65}, "agreement_of_the_functionals": {"spread_of_the_barrier": "0.35 eV, or 26% of HSE06's barrier", "all_give_the_reaction_energy_one_sign": true}, "paths": {"HSE06": {"distance_along_it_angstrom": [0.0, 1.39, 2.7, 3.98, 5.22, 6.25, 7.39], "uncorrected_energy_eV": [0.0, 0.11, 0.32, 0.82, 1.4, 0.89, 0.69], "lengths_angstrom": {"Ga1–O265": [2.27, 2.28, 2.52, 2.69, 2.71, 2.73, 2.82], "Ga3–O74": [2.64, 2.59, 2.05, 2.02, 2.01, 2.02, 2.01], "In21–O72": [2.81, 2.44, 2.38, 2.39, 2.38, 2.39, 2.4], "In22–O64": [2.27, 2.28, 2.24, 2.24, 2.22, 2.43, 3.23], "In23–O232": [2.24, 2.26, 2.28, 2.34, 2.4, 2.46, 2.6], "In29–O203": [3.27, 3.19, 3.2, 3.16, 3.11, 2.75, 2.38], "In29–O245": [2.33, 2.35, 2.33, 2.4, 2.56, 2.91, 3.12], "In29–O263": [2.15, 2.16, 2.21, 2.34, 2.31, 2.38, 2.5], "In30–O242": [3.28, 2.45, 2.37, 2.3, 2.28, 2.31, 2.32], "In33–O242": [2.44, 2.96, 3.02, 3.08, 3.13, 3.1, 3.11], "In39–O72": [2.31, 2.85, 3.09, 3.1, 3.12, 3.12, 3.14], "In39–O117": [3.29, 2.75, 2.34, 2.28, 2.26, 2.25, 2.33], "Zn53–O74": [2.04, 2.05, 2.98, 3.2, 3.23, 3.25, 3.18], "Zn53–O129": [2.38, 2.34, 2.15, 2.05, 2.03, 2.04, 2.03], "Zn60–O68": [2.04, 2.02, 1.95, 2.08, 2.31, 2.29, 2.43], "Zn60–O81": [2.16, 2.2, 2.64, 3.03, 3.23, 3.25, 3.27], "Zn60–O95": [3.32, 3.32, 2.74, 2.21, 2.07, 2.01, 2.0], "Zn60–O218": [2.09, 2.08, 2.69, 3.41, 3.72, 3.71, 3.79], "Zn60–O263": [3.33, 3.3, 2.82, 2.19, 2.07, 2.12, 2.1], "O82–Al149": [2.65, 2.09, 2.03, 2.0, 2.01, 2.0, 2.04], "O82–Al176": [2.15, 2.62, 2.68, 2.72, 2.74, 2.73, 2.69], "O95–H271": [0.98, 0.98, 0.99, 0.97, 1.27, 2.17, 2.41], "O245–H271": [3.03, 3.01, 2.94, 2.23, 1.19, 0.98, 1.02]}}, "r²SCAN": {"distance_along_it_angstrom": [0.0, 1.26, 2.77, 3.93, 5.13, 6.23, 7.23], "uncorrected_energy_eV": [0.0, 0.07, 0.29, 0.77, 1.26, 0.79, 0.66], "lengths_angstrom": {"Ga1–O265": [2.18, 2.2, 2.47, 2.61, 2.64, 2.68, 2.76], "Ga3–O74": [2.62, 2.57, 2.05, 2.03, 2.02, 2.02, 2.02], "In21–O72": [2.71, 2.43, 2.37, 2.38, 2.37, 2.38, 2.38], "In22–O64": [2.26, 2.28, 2.24, 2.25, 2.23, 2.44, 3.17], "In23–O232": [2.26, 2.28, 2.31, 2.36, 2.42, 2.49, 2.62], "In29–O203": [3.32, 3.25, 3.27, 3.2, 3.15, 2.73, 2.4], "In29–O245": [2.3, 2.32, 2.3, 2.39, 2.55, 2.92, 3.11], "In30–O242": [3.29, 2.55, 2.37, 2.32, 2.29, 2.33, 2.33], "In33–O242": [2.4, 2.78, 2.95, 3.0, 3.04, 3.01, 3.03], "In39–O72": [2.35, 2.83, 3.06, 3.07, 3.08, 3.09, 3.11], "In39–O117": [3.25, 2.71, 2.35, 2.3, 2.27, 2.27, 2.31], "Zn53–O74": [2.06, 2.06, 3.04, 3.21, 3.24, 3.26, 3.22], "Zn53–O129": [2.39, 2.35, 2.14, 2.05, 2.03, 2.04, 2.03], "Zn60–O68": [2.03, 2.01, 1.96, 2.08, 2.28, 2.28, 2.37], "Zn60–O81": [2.16, 2.2, 2.7, 3.03, 3.24, 3.26, 3.28], "Zn60–O95": [3.33, 3.33, 2.62, 2.22, 2.08, 2.02, 2.01], "Zn60–O218": [2.1, 2.08, 2.87, 3.41, 3.71, 3.72, 3.76], "Zn60–O263": [3.31, 3.29, 2.58, 2.17, 2.06, 2.11, 2.12], "O82–Al149": [2.64, 2.11, 2.02, 2.0, 2.0, 1.99, 2.01], "O82–Al176": [2.17, 2.62, 2.7, 2.74, 2.76, 2.75, 2.72], "O95–H271": [0.99, 0.99, 0.99, 0.97, 1.28, 2.2, 2.4], "O245–H271": [3.03, 3.0, 2.95, 2.19, 1.19, 0.98, 1.03]}}}, "hydrogen's_vibrations_in_r²SCAN": {"moving_atoms_with_all_others_held": ["H271"], "harmonic_modes_per_cm": {"start": [807, 1074, 3222], "top": ["950i", 1173, 1693], "end": [1079, 1343, 2439]}, "zero_point_energy_to_add_eV": {"barrier": {"H": -0.139, "D": -0.098}, "reverse_barrier": {"H": -0.124, "D": -0.088}, "reaction_energy": {"H": -0.015, "D": -0.011}}}, "rates": {"about": "Estimates as (kT/h) exp(−barrier/kT), with any zero-point term above, and with no entropy or tunnelling. They are for atoms that already lie as at that end, so the supply of a reactant isn't in them. A barrier under 0.15 eV has none, nor has a path with no top between its ends, or an end that is held or that lies over a dip. The isotope ratio is from the harmonic partition functions of the modes above. An error of 0.1 eV is a factor of 18 at 125 °C, and of 6 at 400 °C.", "forward at 125 °C": {"log10_per_second": {"HSE06": -2.7, "HISS": -5.4, "r²SCAN": -1.0}, "spread_in_decades": 4.4, "rate_over_that_with_D_for_every_moving_H": 3.5}, "forward at 400 °C": {"log10_per_second": {"HSE06": 3.9, "HISS": 2.3, "r²SCAN": 4.9}, "spread_in_decades": 2.6, "rate_over_that_with_D_for_every_moving_H": 2.3}, "reverse at 125 °C": {"log10_per_second": {"HSE06": 5.6, "HISS": 4.7, "r²SCAN": 7.0}, "spread_in_decades": 2.3, "rate_over_that_with_D_for_every_moving_H": 2.9}, "reverse at 400 °C": {"log10_per_second": {"HSE06": 8.8, "HISS": 8.3, "r²SCAN": 9.7}, "spread_in_decades": 1.4, "rate_over_that_with_D_for_every_moving_H": 2.0}}, "electrons_in_HSE06": {"gap of amorphous InGaZnO₄, eV": 2.62, "start": {"iao_charges": {"H271": 0.38, "O95": -0.73, "O245": -0.9}}, "top": {"iao_charges": {"H271": 0.35, "O95": -0.9, "O245": -0.85}}, "end": {"iao_charges": {"H271": 0.36, "O95": -0.92, "O245": -0.84}}}, "ends_in_HSE06": {"start": [{"atom": "H271", "bonds_angstrom": {"O95": 0.984}}, {"atom": "O95", "bonds_angstrom": {"H271": 0.984, "Ga17": 2.009, "Ga13": 2.141, "In23": 2.375}, "bond_angles_degrees": [86.5, 105.2, 105.7, 112.8, 115.7, 129.7]}, {"atom": "O245", "bonds_angstrom": {"Ga13": 1.856, "Zn43": 2.027, "In36": 2.102, "In29": 2.325}, "bond_angles_degrees": [95.6, 96.8, 99.2, 105.5, 120.1, 132.3]}], "end": [{"atom": "H271", "bonds_angstrom": {"O245": 1.02}}, {"atom": "O95", "bonds_angstrom": {"Ga17": 1.901, "Zn60": 1.995, "Ga13": 2.143, "In23": 2.167}, "bond_angles_degrees": [87.4, 87.8, 99.8, 116.2, 120.4, 133.5]}, {"atom": "O245", "bonds_angstrom": {"H271": 1.02, "Ga13": 1.877, "Zn43": 2.024, "In36": 2.209}, "bond_angles_degrees": [78.7, 97.9, 99.7, 108.6, 122.1, 148.9]}]}, "near_atoms_in_HSE06_angstrom": {"start": {"H271": [-1.12, -0.96, -0.97], "O245": [0.87, -0.22, 1.2], "O95": [-0.98, 0.01, -0.97], "Ga13": [-0.8, 0.57, 1.09], "Ga17": [0.65, 0.32, -2.1], "O64": [1.58, -1.16, -1.55], "In29": [1.26, -2.26, 0.15], "Zn60": [-3.66, -1.19, 0.58], "O129": [-1.91, -0.88, 1.64], "O258": [-1.25, 2.22, 0.34], "O263": [-0.8, -2.65, -0.32], "In36": [2.82, 0.54, 0.99], "O243": [0.95, 2.12, -1.95], "Zn43": [1.01, -0.94, 3.09], "O75": [2.08, 2.44, 0.38], "In23": [-2.57, 1.77, -1.16], "O104": [0.48, -2.71, 2.26], "O85": [-0.7, 1.42, 2.87], "Ga10": [-1.31, -2.72, 1.47], "O261": [3.31, -1.59, 0.65], "O140": [-4.06, 0.6, -0.09], "O238": [-0.64, 0.61, -3.6], "O70": [2.94, -0.61, 3.09], "O126": [-2.31, -1.7, -3.41], "In22": [2.1, -2.21, -3.49], "In33": [3.02, 2.8, -1.49], "O242": [4.03, 0.69, -0.79], "Zn53": [-3.32, -2.01, 3.19], "O232": [-3.57, 0.9, -2.97], "O203": [3.45, -3.1, -2.12], "O81": [-3.29, -3.11, 1.52], "O68": [-4.67, -2.28, -0.81], "In30": [-4.97, 1.1, 1.76], "In39": [4.31, -2.11, 2.42], "O218": [-4.98, -0.98, 2.19], "Ga1": [-4.59, -3.9, 0.17], "O74": [-2.22, -3.3, 4.33], "In21": [3.36, -4.91, -0.98], "O72": [4.88, -3.99, 1.2], "O117": [4.89, -0.84, 5.4], "Ga3": [-1.0, 5.37, 4.58], "O265": [5.42, -4.9, -1.62], "Al149": [-5.32, 2.02, 6.4], "O82": [-4.58, 2.31, 8.93], "Al176": [-4.16, 2.35, 11.04]}, "top, those over 0.1 Å from the start": {"H271": [0.0, 0.0, 0.0], "O245": [0.61, 0.02, 1.02], "O95": [-0.88, 0.18, -0.9], "Ga13": [-1.12, 0.82, 1.38], "O64": [1.54, -1.08, -1.41], "Zn60": [-2.4, -1.13, -0.4], "O258": [-1.34, 2.43, 0.51], "O263": [-1.03, -2.66, -0.16], "Zn43": [0.77, -0.77, 3.07], "O75": [2.19, 2.43, 0.32], "In23": [-2.4, 1.92, -1.2], "O104": [0.46, -2.56, 2.28], "O85": [-0.84, 1.48, 3.1], "Ga10": [-1.34, -2.82, 1.72], "O261": [3.17, -1.58, 0.9], "O140": [-3.65, 0.46, -0.29], "O70": [2.63, -0.25, 3.11], "In22": [2.26, -2.15, -3.22], "In33": [3.01, 3.02, -1.52], "O242": [4.55, 0.55, -0.37], "Zn53": [-3.6, -1.52, 2.63], "O232": [-3.52, 0.95, -3.08], "O203": [3.55, -2.95, -1.77], "O81": [-3.25, -3.27, 1.86], "O68": [-4.35, -2.32, -0.74], "In30": [-4.97, 0.99, 1.31], "In39": [4.1, -1.78, 2.91], "O218": [-5.29, -0.98, 1.93], "Ga1": [-4.38, -3.78, 0.41], "O74": [-1.92, -3.62, 4.41], "In21": [3.53, -4.83, -0.8], "O72": [4.91, -4.11, 1.01], "O117": [4.77, -0.98, 4.91], "Ga3": [-1.08, 5.56, 4.55], "O265": [5.46, -4.96, -1.73], "Al149": [-5.27, 1.99, 6.63], "O82": [-4.64, 2.25, 8.51], "Al176": [-4.15, 2.31, 11.21]}, "end, those over 0.1 Å from the start": {"H271": [0.82, -0.19, 0.45], "O245": [0.71, 0.24, 1.37], "O95": [-1.09, 0.41, -0.89], "Ga13": [-1.06, 0.86, 1.21], "Ga17": [0.51, 0.48, -1.91], "O64": [1.5, -0.58, -0.79], "In29": [1.46, -2.47, 0.03], "Zn60": [-2.39, -1.04, -0.48], "O258": [-1.35, 2.59, 0.55], "O263": [-1.01, -2.61, -0.31], "O243": [0.94, 2.28, -2.0], "Zn43": [0.86, -0.82, 3.09], "O75": [2.18, 2.45, 0.3], "In23": [-2.45, 2.07, -1.13], "O104": [0.57, -2.55, 2.12], "O85": [-0.9, 1.52, 3.0], "Ga10": [-1.25, -2.72, 1.57], "O261": [3.29, -1.61, 0.94], "O140": [-3.7, 0.54, -0.28], "O70": [2.74, -0.29, 3.15], "O126": [-2.33, -1.65, -3.26], "In22": [2.19, -2.27, -3.45], "In33": [2.99, 3.02, -1.53], "O242": [4.54, 0.57, -0.39], "Zn53": [-3.5, -1.49, 2.64], "O232": [-3.66, 0.95, -3.15], "O203": [3.14, -2.83, -1.62], "O81": [-3.21, -3.22, 1.82], "O68": [-4.45, -2.29, -0.76], "In30": [-4.97, 1.02, 1.34], "In39": [4.18, -1.78, 2.96], "O218": [-5.21, -0.92, 2.04], "Ga1": [-4.41, -3.71, 0.44], "O74": [-1.93, -3.61, 4.43], "In21": [3.51, -4.86, -0.82], "O72": [4.9, -4.13, 1.0], "O117": [4.81, -0.97, 5.05], "Ga3": [-1.07, 5.57, 4.55], "O265": [5.37, -4.88, -1.81], "Al149": [-5.24, 2.01, 6.63], "O82": [-4.62, 2.26, 8.55], "Al176": [-4.14, 2.31, 11.2]}}, "other_routes_in_r²SCAN": ["Its top lies 0.12 eV over the given one's, and in it O243–H271 also forms and O258–H271 doesn't change as named."], "run_times": ["r²SCAN relaxation in our DFT code (270 atoms): 71 s on 16 vCPUs (AMD EPYC).", "r²SCAN single point with a search for lower states in our DFT code, 4 runs (270 to 271 atoms): 127 to 149 s each on 16 vCPUs (AMD EPYC).", "sketches of the reaction's routes from a model of springs: 3 s on 2 vCPUs (AMD EPYC).", "searches for saddles and their ends with a learned potential, and not DFT (271 atoms): 39 s on one shared H100.", "r²SCAN single point in our DFT code, 3 runs (271 atoms): 34 to 44 s each on 16 vCPUs (AMD EPYC).", "r²SCAN relaxation of a reaction's end in our DFT code, 6 runs (271 atoms): 83 to 166 s each on 16 vCPUs (AMD EPYC).", "r²SCAN elastic band in our DFT code, 2 runs (271 atoms): 692 to 1,152 s each on 16 vCPUs (AMD EPYC).", "HSE06 relaxation in our DFT code (270 atoms): 19 s on one H200.", "HSE06 single point with a search for lower states in our DFT code, 4 runs (270 to 271 atoms): 35 to 41 s each on one H200.", "HSE06 relaxation of a reaction's end in our DFT code, 2 runs (271 atoms): 16 to 17 s each on one H200.", "HSE06 elastic band in our DFT code (271 atoms): 87 s on one H200.", "HISS single point with a search for lower states in our DFT code, 3 runs (271 atoms): 49 to 56 s each on one H200.", "HISS single point with a search for lower states in our DFT code (270 atoms): 63 s on one H100.", "r²SCAN displacements of hydrogen in our DFT code, 3 runs (271 atoms): 139 to 174 s each on 16 vCPUs (AMD EPYC)."]}